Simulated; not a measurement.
{"formula": "MgAs4", "space_group": "P4_12_12", "property": "lattice thermal conductivity", "of": {"temperature_K": 300}, "method": {"name": "the phonons' Boltzmann equation with three-phonon, four-phonon and isotope scattering, and wave-like tunnelling between branches, on forces from r²SCAN", "program": "The DFT code, phono3py 4.13 and FourPhonon 1.3, with our own scripts for the force constants", "known_error": "In our test of r²SCAN near 300 K on 44 crystals that are bonded in three dimensions, it lay typically 13% above single crystals' measured values and 50% above polycrystals', and one in ten was off by a factor of 2."}, "notes": ["The conductivity is a mean over directions, for the perfect lattice as it is at 0 K, whether or not that survives to this temperature.", "The force constants were fitted to the forces in 70 randomly displaced supercells, with Born charges found by perturbation theory with r²SCAN.", "The strongest bonds set the cubic forces' share, which says little of a loosely held atom.", "The carriers' medians are weighted by the heat that each mode carries, and that of the free path needn't be the product of the other two. These medians follow whichever modes still carry the heat, so more scattering can raise them.", "Branches are counted from the lowest at each wavevector.", "The phonons' mesh has 363 wavevectors, and a listed mode's share of the heat is that of all its equivalent wavevectors together. The modes nearest Γ also stand for the longer waves that the mesh misses, so their shares, and those of the lowest frequencies, depend on the mesh.", "Tunnelling between branches is in the conductivity, and is left out of the shares of the heat and of the medians.", "An element's sites are numbered in the order in which the structure lists them.", "Wavevectors q are in the reciprocal axes of the conventional cell.", "The remaining notes are on the crystal's structure and ground state.", "The gap in r²SCAN is typically 20 to 30% too narrow, by our tests."], "structure": {"cell": {"a": 5.435, "c": 15.895}, "sites": [["Mg", "4a", 0.1974, 0.1974, 0], ["As", "8b", 0.0205, 0.9007, 0.1251], ["As", "8b", 0.0692, 0.676, 0.7975]], "relaxed_in": "r²SCAN", "starting_structure": "a measured one from the Crystallography Open Database"}, "values": {"conductivity_W_per_m_K": 3.0, "conductivity_by_axis_W_per_m_K": {"a": 3.2, "b": 3.2, "c": 2.4}, "isotopically_pure_conductivity_W_per_m_K": 3.0, "conductivity_in_100_nm_grains_W_per_m_K": 2.0, "conductivity_by_axis_within_one_100_nm_grain_W_per_m_K": {"a": 2.1, "b": 2.1, "c": 1.7}, "frequency_below_which_heat_is_carried_in_100_nm_grains_cm-1": {"50%": 52, "90%": 98}, "percent_of_heat_by_the_lowest_three_branches_in_100_nm_grains": 58, "lattice_thermal_diffusivity_mm2_per_s": 1.8, "isochoric_heat_capacity_MJ_per_m3_K": 1.65, "heat_carriers": {"median_free_path_nm": 43, "median_speed_km_per_s": 2.1, "median_lifetime_ps": 21, "percent_of_heat_capacity_that_carries_half_the_heat": 1.0}, "frequency_below_which_heat_is_carried_cm-1": {"50%": 43, "90%": 79}, "percent_of_heat_by_frequency_cm-1": {"0 to 20": 11, "20 to 40": 31, "40 to 60": 34, "60 to 80": 14, "80 to 100": 3, "100 to 120": 2, "over 120": 4}, "percent_of_heat_by_branch": {"1": 35, "2": 16, "3": 16, "4": 7, "5": 8, "6": 5, "7 to 60": 13}, "modes_that_carry_the_most_heat": [{"branch": 1, "at": "q = (1/11, 1/11, 0)", "equivalent_wavevectors": 4, "frequency_cm-1": 17, "speed_km_per_s": 2.1, "lifetime_ps": 270, "percent_of_heat": 5.7}, {"branch": 3, "at": "q = (1/11, 0, 0)", "equivalent_wavevectors": 4, "frequency_cm-1": 23, "speed_km_per_s": 4.0, "lifetime_ps": 60, "percent_of_heat": 5.4}, {"branch": 1, "at": "q = (1/11, 0, 1/3)", "equivalent_wavevectors": 8, "frequency_cm-1": 22, "speed_km_per_s": 2.3, "lifetime_ps": 66, "percent_of_heat": 4.3}, {"branch": 1, "at": "q = (2/11, 1/11, 1/3)", "equivalent_wavevectors": 16, "frequency_cm-1": 32, "speed_km_per_s": 2.2, "lifetime_ps": 34, "percent_of_heat": 2.7}, {"branch": 1, "at": "q = (1/11, 0, 0)", "equivalent_wavevectors": 4, "frequency_cm-1": 14, "speed_km_per_s": 2.5, "lifetime_ps": 53, "percent_of_heat": 1.9}, {"branch": 2, "at": "q = (1/11, 0, 1/3)", "equivalent_wavevectors": 8, "frequency_cm-1": 24, "speed_km_per_s": 2.6, "lifetime_ps": 22, "percent_of_heat": 1.8}, {"branch": 1, "at": "q = (2/11, 0, 1/3)", "equivalent_wavevectors": 8, "frequency_cm-1": 31, "speed_km_per_s": 2.3, "lifetime_ps": 40, "percent_of_heat": 1.8}, {"branch": 1, "at": "q = (1/11, 1/11, 1/3)", "equivalent_wavevectors": 8, "frequency_cm-1": 24, "speed_km_per_s": 2.1, "lifetime_ps": 37, "percent_of_heat": 1.7}], "heat_capacity_weighted_anharmonic_linewidth_percent_of_frequency": 1.3, "cubic_forces_at_classical_thermal_displacements_percent_of_harmonic": 16, "four_phonon_percent_of_heat_carrying_phonons_scattering": 7, "tunnelling_percent_of_conductivity": 5}, "ground_state": {"method": "r²SCAN", "program": "dft", "energy_above_hull_meV_per_atom": 0, "magnetic_order": "none"}, "notes_on_the_results": {"notes": ["The conductivity would be 7% higher without four-phonon scattering, and unchanged in the relaxation-time approximation.", "Our own correction for the longest sound waves, which phono3py's mesh samples poorly, gives 11% of the conductivity.", "The grains' walls are taken to scatter every phonon. The conductivity in grains includes 0.16 W/(m K) of tunnelling, which was calculated again with the walls' scattering added to the modes' widths. The values by axis within one grain include tunnelling.", "Tunnelling isn't calculated again for the mean values without four-phonon scattering and with one isotope of each element, but is held at 0.16 W/(m K).", "By the fitted force constants, the lowest optical mode at Γ is 45 cm⁻¹, moving the atoms mostly perpendicular to c, with 95% of its kinetic energy on As (56% on As1 and 39% on As2); and the lowest mode of the waves that double the cell, at Z, is 26 cm⁻¹, moving the atoms mostly perpendicular to c, with 92% of its kinetic energy on As (47% on As2 and 45% on As1). Under 40 cm⁻¹ the fit can be off by tens of cm⁻¹, and can hide a weak instability. A mode can be low because its atoms are heavy, so these shares needn't show which atom is held most loosely.", "A separate calculation of its harmonic spectrum, by frozen waves, found no imaginary mode at its own wavevectors."]}, "run_times": {"this_property": ["Drawing of randomly displaced supercells: 2 s on 4 vCPUs (AMD EPYC).", "r²SCAN single point, 74 runs: from 13 s (60 atoms, 3 k-points) to 59 s (100 atoms, 4 k-points) on 16 vCPUs (AMD EPYC), summing to 41 min.", "r²SCAN DFPT permittivity and Born charges with their ground state (20 atoms, 50 k-points, further k-points of its own for the field's response): 73 s on 16 vCPUs (AMD EPYC).", "phono3py and FourPhonon, phonon Boltzmann transport with three-phonon scattering and randomly sampled four-phonon processes, after a fit of force constants to given forces (20 atoms, 363 three-phonon q-points): 3.6 min on 16 vCPUs (Intel Xeon).", "Together these used 12 vCPU-hours."]}}